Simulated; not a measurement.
{"formula": "Cs3SnPS7", "space_group": "P-1", "property": "Mössbauer parameters", "of": {"nucleus": "119Sn"}, "method": {"name": "r²SCAN+rVV10", "program": "dft", "known_error": "In our tests its isomer shifts missed 27 measured ones by 0.12 mm/s on average, and its splittings were typically a quarter off, and too large for tin(II)."}, "notes": ["The parameters are for atoms at rest. Velocities are for the γ ray of 23.87 keV. The splitting has the sign of eQVzz, for the excited level's tabulated quadrupole moment Q of −132 mb (Stone, IAEA, INDC(NDS)-0833, 2021).", "The isomer shift is against CaSnO₃ or SnO₂, from the density at the nucleus by a straight line that is fitted to the measured shifts of 27 sites. How well it ranks similar crystals hasn't been tested.", "Spin–orbit coupling is left out, which can move the gradients at and beside Sn. In our tests it moved some heavy elements' by next to nothing, and Bi's in Bi₂Se₃ by over half.", "Where the asymmetry is near 1, the signs and Vzz's axis say little.", "The remaining notes are on the crystal's structure and ground state.", "The gap in r²SCAN+rVV10 is typically 20 to 30% too narrow, by our tests."], "structure": {"cell": {"a": 7.223, "b": 9.333, "c": 11.959, "alpha": 79.04, "beta": 87.58, "gamma": 69.88}, "sites": [["Cs", "2i", 0.0527, 0.462, 0.3012], ["Cs", "2i", 0.3341, 0.8841, 0.0983], ["Cs", "2i", 0.3647, 0.8106, 0.4739], ["Sn", "2i", 0.4136, 0.5911, 0.8622], ["P", "2i", 0.2149, 0.0563, 0.7216], ["S", "2i", 0.0279, 0.9207, 0.7128], ["S", "2i", 0.072, 0.776, 0.8689], ["S", "2i", 0.1453, 0.1897, 0.565], ["S", "2i", 0.1422, 0.1664, 0.8526], ["S", "2i", 0.3146, 0.4149, 0.0229], ["S", "2i", 0.4763, 0.4825, 0.6987], ["S", "2i", 0.49, 0.8941, 0.7403]], "relaxed_in": "r²SCAN+rVV10", "starting_structure": "a guess, made by putting other elements into another crystal's structure, and relaxing or resizing it with learned potentials"}, "values": {"sites": {"Sn": {"isomer_shift_mm_per_s": 1.4, "quadrupole_splitting_mm_per_s": -1.39, "Vzz_1e21_V_per_m2": 14.9, "asymmetry": 0.88, "Vzz_axis": "at 85° to its shortest bond (to S)"}}}, "ground_state": {"method": "r²SCAN+rVV10", "program": "dft", "energy_above_hull_meV_per_atom": 0, "magnetic_order": "none"}, "notes_on_the_results": {"notes": ["By Löwdin's projections, Sn's valence shell holds 1.17 s and 1.98 p electrons, of which the p orbital along the axis of Vzz holds 0.63 electrons, and the two across it 0.67 each on average. These counts move charge from anions to cations, so they compare only between sites with like neighbours, and to about 0.03 electron. In our tests an imbalance of under 0.2 electron followed the gradient poorly. In a few test crystals an s electron was worth about +3.6 mm/s of shift, and a p electron −0.4."]}, "run_times": {"this_property": ["r²SCAN+rVV10 single point with electric field gradients (24 atoms, 60 k-points): 21 s on 16 vCPUs (Intel Xeon).", "r²SCAN+rVV10 single point (24 atoms, 60 k-points): 62 s on 16 vCPUs (Intel Xeon).", "Together these used 22 vCPU-minutes."]}}